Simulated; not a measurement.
{"material": "amorphous Ge₂₁As₁₈Te₄₇Se₁₄", "nominal_atomic_percent": {"As": 18.0, "Ge": 21.0, "Se": 14.0, "Te": 47.0}, "how_its_cells_were_made": "A learned potential (a NEP) cooled 6 melts of about 100 atoms (starting temperature 1200 K) at 0.7 K/ps, under 0.3 GPa, and another, PET-MAD, annealed them. VASP, in r²SCAN+rVV10 without spin, then relaxed each glass's atoms and volume at 0 K. The melts were cooled under a load, which was chosen to bring six trial glasses near their measured densities. So fast a quench leaves more disorder than a real glass has, and the composition may really crystallise or unmix.", "cell": "Number 1 of 6. One cell's values scatter about the glass's.", "atoms_in_the_cell": {"As": 18, "Ge": 21, "Se": 14, "Te": 47}, "structure": {"method": "A learned potential's quench, last relaxed in r²SCAN+rVV10 by our DFT code.", "cubic_cell_side_angstrom": 14.871, "positions_angstrom": {"As": [[7.19, 6.93, 7.22], [9.51, 12.46, 4.7], [5.19, 12.77, 13.21], [4.99, 14.09, 2.46], [11.48, 2.08, 9.68], [0.35, 4.02, 2.72], [10.81, 11.88, 12.01], [11.13, 4.51, 9.21], [13.8, 8.23, 3.25], [5.45, 1.11, 11.76], [11.66, 5.44, 3.73], [5.32, 3.96, 9.0], [6.5, 12.18, 2.62], [1.5, 7.38, 11.18], [12.94, 9.63, 6.32], [1.87, 4.91, 13.95], [2.22, 11.99, 12.68], [13.23, 3.55, 4.13]], "Ge": [[5.55, 10.54, 14.19], [7.07, 9.31, 9.74], [11.94, 11.75, 7.08], [11.35, 11.11, 14.29], [13.62, 2.06, 10.92], [12.18, 14.23, 0.11], [9.99, 5.29, 13.63], [0.2, 10.73, 5.55], [2.01, 3.6, 4.57], [12.07, 8.27, 1.46], [3.97, 13.62, 0.32], [4.84, 3.08, 0.32], [8.33, 3.86, 1.17], [1.78, 0.95, 2.63], [14.66, 2.86, 7.57], [14.45, 10.79, 9.63], [7.67, 3.14, 9.33], [3.55, 8.8, 11.38], [3.46, 5.19, 5.81], [1.8, 11.23, 8.68], [8.36, 11.74, 12.39]], "Se": [[13.26, 12.16, 0.31], [12.9, 12.54, 9.11], [3.67, 10.93, 10.15], [1.77, 12.63, 0.15], [5.32, 10.29, 1.67], [6.48, 2.62, 2.0], [7.87, 5.85, 0.04], [0.69, 2.78, 9.76], [3.65, 2.22, 3.58], [7.72, 9.71, 13.47], [3.63, 9.21, 13.75], [1.41, 1.88, 6.14], [6.18, 9.12, 7.54], [11.9, 8.83, 14.02]], "Te": [[11.91, 5.69, 1.09], [0.27, 13.34, 5.73], [10.33, 9.62, 2.94], [4.16, 1.69, 9.57], [13.23, 3.78, 12.84], [14.12, 14.52, 11.87], [9.06, 2.81, 7.27], [1.63, 13.81, 8.19], [8.04, 14.76, 4.54], [7.8, 0.87, 10.65], [5.49, 3.65, 6.42], [10.91, 14.42, 12.65], [11.81, 2.34, 2.05], [12.93, 5.69, 10.86], [0.42, 10.35, 2.96], [0.74, 7.28, 13.71], [13.86, 1.27, 0.4], [7.53, 13.72, 13.95], [7.01, 11.91, 10.19], [3.07, 5.27, 11.63], [7.0, 6.92, 4.59], [14.5, 5.35, 6.76], [2.02, 14.34, 11.39], [9.68, 8.82, 9.67], [2.07, 5.88, 7.9], [4.3, 7.28, 4.45], [2.97, 1.22, 14.83], [6.28, 11.05, 5.0], [13.63, 8.56, 8.58], [3.74, 5.34, 0.92], [9.39, 11.61, 1.17], [2.71, 13.4, 3.57], [5.75, 7.41, 11.0], [9.75, 2.65, 14.24], [9.49, 3.89, 3.63], [7.07, 14.8, 7.07], [8.97, 5.01, 10.69], [5.02, 12.89, 6.58], [9.78, 7.48, 7.26], [10.42, 14.43, 2.0], [9.36, 11.59, 7.13], [12.5, 1.47, 7.39], [2.4, 9.89, 6.57], [5.96, 3.45, 12.85], [12.05, 13.25, 4.95], [14.79, 10.63, 12.23], [0.87, 6.64, 2.51]]}}, "density": {"method": "The volume that VASP's r²SCAN+rVV10 gave after the learned potential's quench.", "known_error": "It was about 4% under the measured density in 32 chalcogenide glasses and films.", "g_per_cm3": 5.04}, "thermal_conductivity": {"method": "Calculated by the harmonic theory of Allen and Feldman, in r²SCAN+rVV10 without spin, by our plane-wave PAW DFT code. That relaxed the cell's atoms again at its volume, to 0.003 eV/Å, and found its force constants by perturbation theory, at 300 eV and Γ. They were interpolated to 4×4×4 wavevectors. The long-ranged forces of the Born charges are left out in this cell, where the filled and empty levels at that k-point, which may be a defect's, lie within 0.5 eV, and the levels there are smeared by 0.05 eV. A mode's diffusivity sums its couplings to the others by the heat flux, and we gave that sum's delta function a Gaussian's standard deviation of 0.32 meV, which is four spacings of the lower half of the modes. The modes have Bose–Einstein statistics, and the structure is frozen at every temperature. Anharmonicity, the long free paths of sound waves, any electrons' heat and a film's interfaces are left out.", "known_error": "It usually reads low, and it failed its check on changes. For about 35 chalcogenide glasses and films at room temperature, it gave a median of about 0.75 of the measured value, and 0.6 to 1.15 for eight in ten. Most bulk selenides read about 0.7, as did Ge₂Sb₂Te₅, the best-measured film, while one laboratory's films and two Te-rich glasses mostly read high. It followed the changes among bulk Ge–Ga–Se glasses, but among like tellurides it did worse than assuming none. Other temperatures are unchecked, and many such glasses soften or crystallise below 600 K.", "at_300_k_w_per_m_k": 0.115, "along_x_y_and_z_at_300_k_w_per_m_k": [0.128, 0.0999, 0.118], "by_temperature_w_per_m_k": {"100 K": 0.109, "150 K": 0.113, "200 K": 0.114, "250 K": 0.115, "300 K": 0.115, "400 K": 0.116, "500 K": 0.116, "600 K": 0.116}}, "run_times": ["r²SCAN+rVV10 relaxation, perturbation theory and Allen–Feldman sums in our DFT code (100 atoms): 2,798 s on 16 vCPUs (AMD EPYC)."]}